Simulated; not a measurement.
{"formula": "Ti5O8", "space_group": "P1", "property": "Bader charges", "method": {"name": "r²SCAN+U (U = 1.4 eV on Ti), with Bader's analysis of the density", "program": "our DFT code", "known_error": "In our tests on over 100 crystals, our DFT code's and VASP's mean charges of an element differed by 0.01 e in the median, and by about 0.3 e at most, in perchlorates, where our DFT code's match a calculation with all the electrons."}, "notes": ["Sites are numbered by element in the order of the structure's list, and are given only where an element's atoms differ by 0.05 e or more.", "A Bader charge is not an oxidation state: in a salt it's usually smaller, and in an alloy it also counts how the atoms share the space.", "Our own script averages the atoms' charges, and gives any maximum of the density on a bond between two like atoms of a non-metal or metalloid to those atoms.", "The remaining notes are on the crystal's structure and ground state.", "r²SCAN+U can choose the wrong magnetic order, or give one to a crystal that really has none.", "A U can give moments to a compound with one d electron that really has none, as it does the metal SrVO₃, and VO₂, whose ions really pair."], "caution": "The crystal's structure or ground state is in some doubt; see the notes after the results.", "structure": {"cell": {"a": 5.59, "b": 9.075, "c": 9.072, "alpha": 68.39, "beta": 85.14, "gamma": 85.25}, "sites": [["Ti", "1a", 0, 0, 0], ["Ti", "1a", 0.0031, 0.2543, 0.2472], ["Ti", "1a", 0.0106, 0.7543, 0.7553], ["Ti", "1a", 0.0938, 0.1703, 0.6344], ["Ti", "1a", 0.0868, 0.8998, 0.405], ["Ti", "1a", 0.0962, 0.6464, 0.1613], ["Ti", "1a", 0.1022, 0.408, 0.8853], ["Ti", "1a", 0.5054, 0.2485, 0.7482], ["Ti", "1a", 0.5005, 0.7516, 0.251], ["Ti", "1a", 0.5008, 0.0134, 0.4935], ["Ti", "1a", 0.5001, 0.5033, 0.0054], ["Ti", "1a", 0.5867, 0.9074, 0.891], ["Ti", "1a", 0.5969, 0.1571, 0.1457], ["Ti", "1a", 0.6083, 0.4223, 0.4002], ["Ti", "1a", 0.6163, 0.6433, 0.6455], ["O", "1a", 0.1546, 0.3452, 0.7178], ["O", "1a", 0.1404, 0.8629, 0.2047], ["O", "1a", 0.1508, 0.9565, 0.5911], ["O", "1a", 0.1493, 0.4538, 0.0951], ["O", "1a", 0.288, 0.0493, 0.8402], ["O", "1a", 0.3097, 0.1089, 0.2886], ["O", "1a", 0.3085, 0.6049, 0.7992], ["O", "1a", 0.3302, 0.5402, 0.3358], ["O", "1a", 0.4342, 0.7143, 0.0454], ["O", "1a", 0.4488, 0.806, 0.4423], ["O", "1a", 0.4568, 0.2097, 0.5361], ["O", "1a", 0.4456, 0.3044, 0.9468], ["O", "1a", 0.6234, 0.4586, 0.5954], ["O", "1a", 0.6432, 0.8583, 0.7001], ["O", "1a", 0.6435, 0.9553, 0.0918], ["O", "1a", 0.6512, 0.3639, 0.1986], ["O", "1a", 0.7935, 0.6101, 0.2799], ["O", "1a", 0.8117, 0.0409, 0.3444], ["O", "1a", 0.8007, 0.1105, 0.7969], ["O", "1a", 0.8122, 0.5449, 0.8497], ["O", "1a", 0.9513, 0.7265, 0.5476], ["O", "1a", 0.934, 0.2831, 0.4443], ["O", "1a", 0.9479, 0.7981, 0.9466], ["O", "1a", 0.9525, 0.2139, 0.0418]], "relaxed_in": "r²SCAN+U (U = 1.4 eV on Ti)", "starting_structure": "a calculated one from the Materials Project"}, "values": {"mean_charges_e": {"Ti": 2.11, "O": -1.32}, "charges_of_unlike_sites_e": {"Ti1": 2.06, "Ti2": 2.07, "Ti3": 2.07, "Ti4": 2.08, "Ti5": 2.31, "Ti6": 2.09, "Ti7": 2.3, "Ti8": 2.03, "Ti9": 2.07, "Ti10": 2.06, "Ti11": 2.05, "Ti12": 2.08, "Ti13": 2.04, "Ti14": 2.33, "Ti15": 2.07, "O1": -1.2, "O2": -1.35, "O3": -1.33, "O4": -1.35, "O5": -1.35, "O6": -1.35, "O7": -1.35, "O8": -1.21, "O9": -1.36, "O10": -1.35, "O11": -1.35, "O12": -1.34, "O13": -1.27, "O14": -1.36, "O15": -1.36, "O16": -1.35, "O17": -1.27, "O18": -1.33, "O19": -1.36, "O20": -1.34, "O21": -1.2, "O22": -1.29, "O23": -1.35, "O24": -1.35}, "mean_basin_volumes_Å3": {"Ti": 8.0, "O": 12.8}}, "ground_state": {"method": "r²SCAN+U", "program": "our DFT code", "energy_above_hull_meV_per_atom": 30, "magnetic_order": "ferrimagnetic", "kind_of_order_is_decided_in_this_method": false}, "notes_on_the_results": {"notes": ["The remaining notes are on the crystal's structure and ground state.", "The magnetic order is undecided, since the lowest states are too close to rank with confidence."]}, "run_times": {"this_property": ["Our DFT code, r²SCAN+U single point with Bader charges (39 atoms, 96 k-points, spin-polarised): 2.9 min on 16 vCPUs (AMD EPYC)."]}}